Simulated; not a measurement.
{"formula": "AgSnSeF", "space_group": "P4/nmm", "property": "Seebeck coefficient against doping and temperature", "of": {"carriers": "electrons"}, "method": {"name": "Boltzmann equation at a constant relaxation time, on r²SCAN's bands with spin–orbit coupling", "program": "The DFT code and BoltzTraP2 26.3.1", "known_error": "In our only tests with gaps over 1 eV in r²SCAN, on three oxides and TiCoSb, whose gaps reach 2.2 eV, it fell short of all 14 measured coefficients, typically by a third. Our checks add no k-points between the lines that a note describes, so a value can occasionally be off by several times what they show, above all where many bands cross near an edge, as in a supercell."}, "notes": ["Each mass is that of one parabolic band with as many electrons and the same conductivity or Seebeck coefficient. Those are of the electrons alone, and count the undoped crystal's own among them.", "The values without an axis are for grains of all orientations side by side.", "While one sign of carrier conducts, the coefficient depends on how the relaxation time changes with energy, and not on its length. The second set of values has scattering in proportion to the density of states, which in doped crystals missed measurements by more, nearly always falling short, and sometimes had the wrong sign.", "The highest power factor is sought among the dopings of 10¹⁷ to 10²¹ per cm³ that give the coefficient the carriers' own sign, and leave the Fermi level within 0.5 eV of the gap.", "Doping only moves the Fermi level in the static crystal's bands, which is crude at 10²¹ per cm³. Phonon drag and polarons are left out, and whether the crystal can be so doped or so heated isn't calculated.", "The remaining notes are on the crystal's structure and ground state.", "r²SCAN puts Cu's and Ag's filled d levels too high, so such a compound's gap is typically 0.6 to 1.1 eV too narrow, and can close."], "caution": "Some of these results are doubtful; see the notes after them.", "values": {"net_doping_per_cm3": [1e+18, 1e+19, 1e+20, 1e+21], "seebeck_coefficient_microvolt_per_K": {"300 K": [-545, -356, -208, -70], "600 K": [-688, -491, -298, -120], "900 K": [-682, -540, -343, -154]}, "seebeck_coefficient_with_scattering_by_density_of_states_microvolt_per_K": {"300 K": [-413, -222, -86, -48], "600 K": [-560, -365, -192, -81], "900 K": [-611, -449, -261, -110]}, "seebeck_coefficient_by_axis_microvolt_per_K": {"a": {"300 K": [-548, -359, -209, -70], "600 K": [-688, -491, -298, -119], "900 K": [-672, -538, -342, -152]}, "c": {"300 K": [-530, -342, -205, -72], "600 K": [-687, -490, -300, -127], "900 K": [-740, -548, -352, -167]}}, "conductivity_over_relaxation_time_1e18_per_ohm_m_s": {"300 K": [0.046, 0.46, 5.2, 57], "600 K": [0.053, 0.53, 5.4, 53], "900 K": [0.055, 0.52, 5.1, 49]}, "conductivity_over_relaxation_time_by_axis_1e18_per_ohm_m_s": {"a": {"300 K": [0.058, 0.59, 6.6, 73], "600 K": [0.067, 0.68, 6.9, 68], "900 K": [0.071, 0.66, 6.6, 62]}, "c": {"300 K": [0.021, 0.21, 2.2, 24], "600 K": [0.023, 0.23, 2.3, 23], "900 K": [0.024, 0.23, 2.3, 23]}}, "undoped_seebeck_coefficient_microvolt_per_K": {"600 K": -61, "900 K": -64}, "undoped_seebeck_coefficient_with_scattering_by_density_of_states_microvolt_per_K": {"600 K": -489, "900 K": -196}, "undoped_seebeck_coefficient_by_axis_microvolt_per_K": {"a": {"600 K": 31, "900 K": 4}, "c": {"600 K": -1102, "900 K": -809}}, "undoped_conductivity_over_relaxation_time_1e18_per_ohm_m_s": {"600 K": 0.00021, "900 K": 0.019}, "undoped_conductivity_over_relaxation_time_by_axis_1e18_per_ohm_m_s": {"a": {"600 K": 0.00029, "900 K": 0.026}, "c": {"600 K": 5.1e-05, "900 K": 0.0048}}, "undoped_carriers_of_each_sign_per_cm3": {"600 K": 2100000000000000.0, "900 K": 2e+17}, "fermi_level_above_the_conduction_band_bottom_eV": {"300 K": [-0.08, -0.01, 0.07, 0.2], "600 K": [-0.24, -0.11, 0.01, 0.19], "900 K": [-0.42, -0.25, -0.06, 0.16]}, "conductivity_mass_in_electron_masses": {"300 K": [0.62, 0.61, 0.54, 0.5], "600 K": [0.53, 0.53, 0.52, 0.53], "900 K": [0.55, 0.55, 0.55, 0.57]}, "seebeck_mass_in_electron_masses": {"300 K": [1.5, 1.6, 2.2, 2.4], "600 K": [2.3, 2.3, 2.3, 2.3], "900 K": [2.2, 2.2, 2.2, 2.1]}, "highest_power_factor_over_relaxation_time_1e10_W_per_m_K2_s": {"300 K": 35, "600 K": 82, "900 K": 120}, "doping_at_that_power_factor_per_cm3": {"300 K": 4e+20, "600 K": 6e+20, "900 K": 8e+20}, "seebeck_coefficient_at_that_power_factor_microvolt_per_K": {"300 K": -119, "600 K": -154, "900 K": -169}, "gap_of_these_bands_eV": 1.2}, "structure": {"origin_choice": 2, "cell": {"a": 4.059, "c": 9.476}, "sites": [["Ag", "2a", 0.75, 0.25, 0], ["Sn", "2c", 0.25, 0.25, 0.3452], ["Se", "2c", 0.25, 0.25, 0.7984], ["F", "2b", 0.75, 0.25, 0.5]], "relaxed_in": "r²SCAN", "starting_structure": "a calculated one from the Open Quantum Materials Database"}, "ground_state": {"method": "r²SCAN", "program": "dft", "energy_above_hull_meV_per_atom": 88, "magnetic_order": "none"}, "notes_on_the_results": {"notes": ["The undoped crystal's own electrons and holes change the coefficient by 10 μV/K or more up to 10¹⁸ per cm³ at 900 K, and the second set's often at heavier doping and lower temperature too. Those values hang on the gap, and on giving electrons and holes the same relaxation time. r²SCAN usually makes a gap too narrow. HSE06 gives these bands a gap of 1.60 eV.", "The bands have a gap of 1.20 eV, against a gap of 1.22 eV without spin–orbit coupling.", "Within 0.3 eV of their bottom, the conduction bands have minima at Γ (one valley), at a point near k = (0.34, 0, 0.5) (4 valleys, 0.08 eV higher) and at a point near k = (0.34, 0.33, 0.5) (4 valleys, 0.10 eV higher). Here k is in the reciprocal axes of the conventional cell. Valleys with a barrier of under 15 meV between them count as one. Where two bands cross, the interpolation can make the crossing look like a valley.", "The sums count the calculated bands' states within 1.2 eV of the band edges, with BoltzTraP2's limit on the Fermi function's argument (fd._FD_XMAX) set to 60. For the second set, our script finds the mean squared velocity at each energy in bins of 0.005 meV, on up to eight randomly shifted k-meshes.", "BoltzTraP2 interpolated the bands from 1,323 k-points that symmetry leaves distinct, and misses further points near the edges by about 1 meV. The crystal's lattice planes lie up to 9.5 Å apart, so each k-point near a band edge was put on a line of 16 across the zone, at right angles to those planes. As a check, the sums were repeated with lines of half as many, and with a Fourier series that is smoother from one line to the next, each time with other random shifts. That changes the given tables of Seebeck coefficients and conductivities by 1% or less, with a coefficient's size taken as at least 86 μV/K and at most 500.", "The undoped values hang on the gap, and the coefficient above all on the assumption that electrons and holes have the same relaxation time. At 600 K they hold only for a perfect crystal, since a real one's defects can outnumber so few carriers. At 300 K so few carriers cross the gap that they aren't given."]}, "run_times": {"this_property": ["r²SCAN+SOC single point with band energies, 3 runs (8 atoms, 64 k-points): from 5 s (bands at 40 k-points) to 52 s (bands at 260 k-points) on 16 vCPUs, summing to 83 s.", "r²SCAN+SOC single point with band energies, 4 runs (8 atoms, 64 k-points): from 90 s to 5.0 min (both of those: bands at 226 k-points) on 4 vCPUs (Intel Xeon), summing to 11 min.", "BoltzTraP2, band interpolation and Boltzmann transport, 3 runs (8 atoms, 6 bands): from 17 s (692 irreducible k-points) to 27 s (1,323 irreducible k-points) on 4 vCPUs (AMD EPYC), summing to 63 s.", "BoltzTraP2, band interpolation and search for valleys (8 atoms, 6 bands, 427 irreducible k-points): 4 s on 4 vCPUs (AMD EPYC).", "Together these used 70 vCPU-minutes."]}}